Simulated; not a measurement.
{"defect": "F in place of O", "place": "8.2 Å from the electrode's outer plane at interface 1, in the amorphous Al₂O₃", "stack": "amorphous Al₂O₃ between Ru(0001) electrodes", "series": ["F in place of O, in a stack of amorphous Al₂O₃ between Ru(0001) electrodes, by its depth", "Impurities in place of O in the middle of the oxide, in a stack of amorphous Al₂O₃ between Ru(0001) electrodes, by the element", "F in place of O in the middle of the oxide, for amorphous Al₂O₃ between electrodes, by the electrode"], "model": "The clean cell has 215 atoms and an area of 95 Å², with sides of 9.8 and 9.8 Å. It repeats the electrode and the oxide with no vacuum, so it's a shorted capacitor with two interfaces, whose outer planes of metal are 18.9 Å apart. The electrode is 5 atomic planes of hcp Ru(0001). It has r²SCAN's lattice. The oxide has its exact formula, with no further oxygen for the electrode. So thin a glass lies partly in layers along the electrodes. The learned potential PET-MAD melted the oxide and cooled it over 19 ps to its bulk's density, with springs that kept the electrode whole and the layers from mixing. r²SCAN took the lowest of 3 such stacks, tried 14 local disturbances on it (none of the last round lowered it by over 0.06 eV), and relaxed its atoms and period. It is one model, and a real interface has many structures. A barrier comes from a straight line through the oxide's inner potentials, extended towards the metal, though in a glass they can bend. ", "method": "Plane-wave PAW DFT, with waves that fade out about a cutoff of 510 eV and end at 561, a shifted 2×2×1 k-mesh and 0.2 eV of Gaussian smearing, extrapolated to none. The meta-GGA r²SCAN and the screened hybrid HSE06 each relaxed all the atoms, and the meta-GGA LAK is a single point on r²SCAN's structures. Each functional's last run had a search for lower electronic states, and a free spin unless a note says otherwise. A hybrid gives the oxide the widest gap of these, and is the least suited to the metal. The learned potential PET-MAD relaxed 13 starts at this site. r²SCAN relaxed 3 of the resulting forms, and then the lowest with its ions moved as for a higher and a lower charge. HSE06 began from r²SCAN's lowest, from any near rival of another charge, and with those moves if a level lay near the Fermi level. Before r²SCAN's lowest form was chosen, another learned potential relaxed 64 distortions of the best so far, and r²SCAN relaxed 3 of the new forms that it gave. The lattice is the clean stack's. Every formation energy includes r²SCAN's step to a 4×4×1 mesh, which is +0.03 eV. The oxide's band edges are its bulk's in the same functional, lined up by the potential at its inner atoms. A glass's lie in the tails of its bands. The cell is neutral, so any charge on the defect comes from the electrodes, whose Fermi level sets it. Every value is for this cell's 10.5 × 10¹³ defects per cm², with no correction to a lone defect. Inside the oxide that density favours smaller charges, lowers a positive defect's levels and raises a negative one's. No value has vibrations or temperature.", "known_errors": "Against 10 measured barriers for electrons, in stacks with stoichiometric interfaces, HSE06 was 1.34 eV off on average (42% of their size), mostly too low. That failed our check, as it did no better between like cases than predicting no change. Against 8 measured barriers for electrons, in stacks with oxidised interfaces, HSE06 was 0.80 eV off on average (25% of their size), mostly too low. That failed our check, as it did no better between like cases than predicting no change. A defect's shift of the barrier had the measured sign in 9 of 9 cases in HSE06, as a median over sites, though 7 of those medians were under 0.1 eV. No formation energy or size of a shift was checked. Where this model's barriers differ from a real gate's, a defect inside the oxide can take another charge there, and its energy differs by about its charge times that. In r²SCAN, doubling the cell's area (at one k-point) lowered the formation energies of charged defects inside the oxide by 0.07 to 0.21 eV in HfO₂ (four cases, averaging 3.5% of their mean size) and by 0.4 to 0.5 eV in SiO₂ (three, 23%). It moved two in amorphous Al₂O₃ by −0.1 and +0.7 eV, the second of which had rebuilt the small cell's glass, and two at an interface by up to 0.06 eV. A harder search, from other random starts, agreed within 0.02 eV in 22 of 23 sampled cases, and lowered one O vacancy in a glass by 1.4 eV (23%). Both used only PET-MAD. Further starts from another learned potential lowered 5 of 50 cases by over 0.1 eV, by a median of 0.4 eV (19%) and up to 4.8, and the method says whether this case had those. No search annealed, so a lower form can still be missed, above all in a glass.", "notes": ["In r²SCAN Al189 has left its site, 7.9 Å from the electrode's outer plane at interface 1, in the amorphous Al₂O₃, for a place 1.7 Å away and 8.3 Å from the electrode's outer plane at interface 1, in the amorphous Al₂O₃. So the values are of the defect together with that rearrangement.", "In HSE06 and r²SCAN the bonding also changed over 5 Å from the defect (6 bonds), which is particular to this model, and the bands' shifts include that dipole. Atoms there moved by up to 0.8 Å, so in another cell the energy could differ by half an eV or more.", "With a free spin HSE06 makes a false magnet of this electrode (0.30 μB on its average atom), so its values here have no spin.", "In LAK the spins of far atoms differ from the clean stack's, which adds noise to that energy."], "conventions": "A formation energy exchanges atoms with F₂ molecules and O₂ molecules. Edges and peaks count from the Fermi level, and the near atoms' places from the defect, with z rising through the oxide from interface 1 to 2. The barrier runs from the Fermi level to the oxide's conduction edge, and HSE06's is for its own relaxed stack. The bands' shift fades towards a far electrode because the two are shorted. A peak is one in the density of Kohn–Sham states on the oxide's atoms near the defect, between −5 and +2.8 eV, and isn't a charge transition level. An orbital of both spins that lay wholly on those atoms would count as two states. The defect's charge state counts from the clean site, and is inferred from the count of electrons, the spin and the electrode's gain of Bader electrons, where those agree. Other charge states are given if they were found within 0.7 eV in r²SCAN, or 0.35 in HSE06. The electrode's gain is a tenth to four fifths of the charge, since the oxide's polarisation offsets part of it, and its outer layer can take part.", "the_site_in_the_clean_stack_in_r²SCAN": [{"atom": "O175", "bonds_angstrom": ["Al 1.81", "Al 1.85", "Al 1.85"], "bader_charge": -1.72}], "inferred_charge_state": {"HSE06": "+1", "LAK": "+1", "r²SCAN": "+1"}, "agreement_of_the_functionals": {"formation_energy": "the same sign in all, with a spread of 0.24 eV, or 9% of its mean size"}, "relaxed_structure": {"HSE06": {"bonds_angstrom": {"F216": {"Al147": 1.83, "Al168": 1.96}}, "new_bonds_between_host_atoms_angstrom": {"Ru2–Al183": 2.51, "Ru63–O201": 2.35, "O85–Al140": 2.12, "Al87–O129": 1.78, "O89–Al156": 1.86, "O90–Al189": 1.82, "Al94–O116": 1.94, "O120–Al144": 1.77, "O125–Al155": 1.86, "O130–Al158": 2.19, "Al140–O178": 1.79, "O162–Al189": 1.78}, "broken_bonds_angstrom": {"O85–Al189": 3.23, "Al87–O89": 2.74, "O90–Al144": 4.05, "O116–Al189": 3.64, "O121–Al140": 2.62, "O129–Al183": 3.06, "O178–Al187": 2.86}, "largest_move_of_a_host_atom_angstrom": {"within 5 Å": 1.78, "beyond": 0.85}, "near_atoms_angstrom": {"F216": [0.0, 0.0, 0.0], "Al147": [-0.68, -1.19, -1.21], "Al168": [1.72, 0.49, -0.8], "O195": [0.95, -0.62, -2.03], "O118": [-2.12, -1.31, -0.03], "O191": [2.27, 0.21, 0.99], "O179": [1.36, 2.28, -0.77], "O111": [-1.63, 0.89, 2.13], "O99": [-1.6, 1.52, -1.78], "Al144": [-2.68, -0.03, 1.04], "Al155": [1.96, -1.46, 1.86], "Al196": [-0.32, 2.74, -1.36], "O90": [0.46, -2.48, 1.79], "O176": [-0.17, -2.95, -1.16], "O117": [-1.56, -0.76, -2.68], "Al109": [-0.97, 2.47, 1.8], "Al141": [1.84, 1.17, 2.45]}}, "r²SCAN": {"bonds_angstrom": {"F216": {"Al147": 1.84, "Al168": 1.97}}, "new_bonds_between_host_atoms_angstrom": {"O85–Al140": 2.1, "Al87–O129": 1.78, "O89–Al156": 1.87, "O90–Al189": 1.82, "Al94–O116": 1.93, "O120–Al144": 1.76, "O125–Al155": 1.87, "O130–Al158": 2.22, "Al140–O178": 1.8, "O162–Al189": 1.79}, "broken_bonds_angstrom": {"O85–Al189": 3.23, "Al87–O89": 2.73, "O90–Al144": 4.0, "O116–Al189": 3.62, "O121–Al140": 2.54, "O129–Al183": 3.06, "O178–Al187": 2.86}, "largest_move_of_a_host_atom_angstrom": {"within 5 Å": 1.72, "beyond": 0.82}}}, "other_minima_without_the_electronic_search": {"r²SCAN": [{"eV_higher": 0.13, "bonded_to": "two Al"}, {"eV_higher": 1.83, "bonded_to": "two Al"}, {"eV_higher": 2.59, "bonded_to": "two Al"}]}, "electrons": {"HSE06": {"those_edges_as_the_layer_of_defects_shifts_them_eV": {"valence": -3.45, "conduction": 1.99}, "peaks_that_it_adds_in_that_gap": "none found", "bader_electrons_gained_by_the_electrode": 0.61, "bader_charges": {"F216": -0.93, "Al147": 2.59, "Al168": 2.58}, "their_changes_from_the_clean_stack": {"Al147": 0.01, "Al168": 0.0}, "shift_of_the_oxide's_bands_eV_by_distance_from_that_interface": {"4 Å": -0.15, "7 Å": -0.2, "11 Å": -0.07, "13 Å": 0.16, "15 Å": 0.04}}, "LAK": {"those_edges_as_the_layer_of_defects_shifts_them_eV": {"valence": -2.79, "conduction": 1.7}, "peaks_that_it_adds_in_that_gap": "none found", "bader_electrons_gained_by_the_electrode": 0.69, "bader_charges": {"F216": -0.93, "Al147": 2.61}, "their_changes_from_the_clean_stack": {"Al147": 0.01, "Al168": 0.0}, "spin_on_the_near_atoms_muB": 0.0, "shift_of_the_oxide's_bands_eV_by_distance_from_that_interface": {"4 Å": -0.09, "7 Å": -0.2, "11 Å": -0.06, "13 Å": 0.17, "15 Å": 0.04}}, "r²SCAN": {"those_edges_as_the_layer_of_defects_shifts_them_eV": {"valence": -2.68, "conduction": 1.7}, "peaks_that_it_adds_in_that_gap": "none found", "bader_electrons_gained_by_the_electrode": 0.67, "bader_charges": {"F216": -0.93, "Al168": 2.59}, "their_changes_from_the_clean_stack": {"Al147": 0.01, "Al168": 0.0}, "spin_on_the_near_atoms_muB": 0.0, "shift_of_the_oxide's_bands_eV_by_distance_from_that_interface": {"4 Å": -0.09, "7 Å": -0.2, "11 Å": -0.07, "13 Å": 0.17, "15 Å": 0.02}}}, "run_times": ["search of the defect's forms with the learned potential PET-MAD (215 atoms): 131 s on 16 vCPUs (AMD EPYC).", "relaxation with r²SCAN, 10 runs (215 atoms): 51 to 1,915 s each on 16 vCPUs (AMD EPYC, AMD EPYC 9755, Intel Xeon 6975P-C).", "single point with r²SCAN, 4 runs (215 atoms): 232 to 889 s each on 16 vCPUs (AMD EPYC, Intel Xeon).", "relaxations with a learned potential, and not DFT (215 atoms): 15 s on one shared H100.", "single point with HSE06, 2 runs (215 atoms): 47 to 897 s each on one H200.", "single point with HSE06, 2 runs (215 atoms): 46 to 47 s each on one H100.", "relaxation with HSE06, 3 runs (215 atoms): 23 to 35 s each on one H100.", "single point with LAK, 2 runs (215 atoms): 1,353 to 2,475 s each on 16 vCPUs (AMD EPYC)."]}